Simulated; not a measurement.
{"property": "capture of carriers at a defect's level", "host": "zinc-blende GaAs", "formula": "GaAs", "space_group": "F-43m", "defect": "Cu on a site of Ga next to an interstitial H", "symbol": "Cu_Ga–H_i", "level": "(0/-1)", "series": ["Capture at the levels of Cu_Ga–H_i in zinc-blende GaAs", "Capture at the (0/-1) level of Cu_Ga in zinc-blende GaAs, alone and with a neighbouring defect", "Capture at the (0/-1) level of H_i in zinc-blende GaAs, alone and with a neighbouring defect"], "method": "Every value is calculated by DFT, and not measured, in our plane-wave PAW DFT code. Each is under its method's name: the screened hybrid HSE06; DD-r²SCAN, which is r²SCAN with a share of 1/ε∞ = 0.086 of unscreened exact exchange; the middle-range hybrid HISS; or plain r²SCAN, whose gap is too narrow. The cell has 216 sites, on r²SCAN's lattice, with one mean-value k-point and smooth cutoffs centred on 480 eV (HSE06 and HISS) and 510 eV (DD-r²SCAN and r²SCAN). The defect's runs and the band edges take large frozen cores for As. Each charge's start came from a search of many sites, shapes and spins in r²SCAN and HSE06, on an earlier build. HSE06 relaxed those starts. To find two states that a downhill path joins, one charge's structure is then given the other charge and relaxed. Each method relaxed both states at those spins, and followed each along the line through the minima, with closed shells kept unpolarised. Lower electronic states were searched for at both minima's structures, and not at the other points. The points take a looser SCF tolerance than the default, which moved a test's energy by under 0.2 meV. Where the carrier leaves its orbital on the defect, the difference of the two curves is extended as a straight line. Levels have Kumagai and Oba's correction (Phys. Rev. B 89, 195205), and count from that method's own band edges. The ions beyond the cell are added, as a second vibration that a point charge displaces, to the relaxation energies, Huang–Rhys factors, light, barriers and cross-sections. Cross-sections follow Alkauskas, Yan and Van de Walle (Phys. Rev. B 90, 075202), on each method's anharmonic curves. All take HSE06's electron–phonon coupling with the bands within 26 meV of the edge, uncorrected for the cell's charge, and a point charge's Sommerfeld factor at HSE06's harmonic mean mass. That analysis is by our own code. There is no spin–orbit coupling, dispersion term, vibrational entropy or narrowing of the gap by vibrations.", "lab_check": {"result": "This kind missed most of the marks that were set before it was compared with measurements. Only its levels passed. The figures are HSE06's, mostly for Si, Ge and GaN, and no gate oxide or silicon nitride was checked.", "levels": "Passed in HSE06 and DD-r²SCAN, and missed in the other two. 55 of 57 were found, and missed by 0.13 eV on average (10% of the gap), and by up to 0.67. DD-r²SCAN's missed by 0.13, HISS's by 0.18 and r²SCAN's by 0.28. Differences within a host missed by 0.14 eV, which is 90% of their mean size, though those over 0.2 eV had the right sign in 93% of pairs. The only three in oxides (Ga₂O₃ and ZnO) were all about 0.4 eV too shallow (34 to 71% of their depth). HSE06's gaps of GaN and AlN are 8% too narrow, and the other hybrids' 5 to 16% too wide. Oxides' gaps may be further off.", "relaxation_energies": "Missed. 20 were too large by 0.17 eV on average (53% of the measured mean), as an offset and not a factor, and the other hybrids' were larger still. In GaN about 0.07 eV of that comes from how the measured ones are defined. Changes within a host were good to 28%, and those over 0.1 eV had the right sign in 96% of pairs. Ten phonon energies were 37% too low, largely as they leave out the ions beyond the cell.", "light": "Missed. All 16 energies were too low, by 0.45 eV on average (17%; DD-r²SCAN's missed by 12% and HISS's by 11%) and by up to 1.3 in ZnO, though changes over 0.2 eV within a host all had the right sign. Ten widths in GaN were within 11% on average, but their order was unreliable.", "cross_sections": "Missed badly. 30 of 44 got a value. The 16 that release under three times their relaxation energy were off by a median factor of 10, and by up to 10⁵. The other 14 were off by a median factor of about 6,000, and by up to 10¹⁰ or more, nearly all too low, as were all 7 at attractive centres.", "barriers": "Missed. The cross-sections' own had a value for only 11, which missed by 0.02 eV on average, or as much as their size. Of the 16 classical barriers on the curves, 8 were under 0.1 eV, and the rest were 0.12 to 2.3 eV. So a high barrier or a small cross-section here doesn't show that the real capture is slow."}, "known_error": "A random sample, of 69 levels of 25 defects, was repeated in HSE06 in a cell about twice as large, at one k-point. In gaps over 2 eV the levels moved by 0.3% of the gap on average, the relaxation energies by 1.5% of their mean and the barriers by 5% of theirs. In narrower gaps those were 1.3%, 7% and 27%, the last mostly in a few cases. Cross-sections typically moved under twofold, but at worst by over 10⁵ (in Ge). By the later, fuller set of those repeats, about one in nine distances between the minima, and one in seven Huang–Rhys factors, moved by 10% or more. Searching 26 crossings in all coordinates changed their barriers by about 20% of their mean, and lowered 5 by over 0.1 eV. In a small cell, VASP's HSE06 repeated 172 sums of the two relaxation energies to 0.3% of their mean in the wider gaps, and to 0.5% in the narrower. In one more it ended in another electronic state, and was 55% higher. A barrier that rests on an extended curve is rough. Searching 61 defects again, with three times the random moves, found a lower state at 7 of their 183 stable charges (4%).", "definitions": "Q is the mass-weighted distance along the straight line from the higher charge's minimum (x = 0) to the lower's (x = 1). A charge's relaxation energy is its energy at the other's structure above its own minimum. Its phonon energy is from the cell's curvature along Q about that minimum, and its Huang–Rhys factor counts the phonons in its relaxation. A barrier on the curves is the least classical energy at which the two states meet, with the carrier at its band's edge. Tunnelling or a crossing off the line can make a real activation energy far lower, and a repulsive centre's field adds to it. Marcus's is (released − λ)²/4λ, for the mean relaxation energy λ, where the two are within twofold. A capture is inverted if it releases more than the final charge's relaxation energy. Light's energies are vertical ones, between the level and that band's edge. They're given where they lie in the gap and both charges keep the carrier on the defect, and don't show that it glows. A width is at half height, for a Gaussian. It takes one vibration along the line for all those in the cell, and so is narrower than they would give wherever soft and stiff ones both take part. A cross-section is for direct capture by many phonons alone, into one final structure, and is the coefficient over √(3kT/m), with the density-of-states mass. It leaves out capture through excited or hydrogen-like states, other vibrations, Auger capture and light, so a real one can be far larger. The carrier is taken to be in its band, though many oxides trap holes by themselves. A host's atom between the sites, with an empty site beside it, has sometimes just swung aside by about 1 Å, with its bonds whole. A small v is a vacancy.", "notes_with_values_in_HSE06_unless_they_name_another_method": ["Some of these results are doubtful; see the notes after them."], "band_gap_eV": {"HSE06": 1.35, "DD-r²SCAN": 1.35, "HISS": 1.72, "r²SCAN": 0.96}, "level_above_valence_band_eV": {"HSE06": 0.19, "DD-r²SCAN": 0.25, "HISS": 0.23, "r²SCAN": 0.15}, "distance_between_the_minima_u½Å": {"HSE06": 1.88, "DD-r²SCAN": 1.65, "HISS": 2.06, "r²SCAN": 1.36}, "longest_move_of_an_atom_Å": {"HSE06": 0.07, "DD-r²SCAN": 0.06, "HISS": 0.08, "r²SCAN": 0.05}, "part_of_each_relaxation_energy_from_ions_beyond_the_cell_eV": 0.01, "states": [{"charge": 0, "net_spin_μB": 1, "structure_in_HSE06": "One H lies between the sites, with 1 As at 1.52 Å and 1 Cu at 1.80 Å. One Cu lies 0.55 Å from a 4-fold site of Ga, with 1 H at 1.80 Å and 3 As at 2.31 to 2.35 Å. Those two atoms are 1.80 Å apart.", "relaxation_is_a_rough_one_from_an_extended_curve_in": "HSE06 and HISS", "relaxation_energy_eV": {"HSE06": 0.07, "DD-r²SCAN": 0.07, "HISS": 0.1, "r²SCAN": 0.05}, "phonon_energy_meV": {"HSE06": 12, "DD-r²SCAN": 13, "HISS": 14, "r²SCAN": 13}, "Huang_Rhys_factor": {"HSE06": 5.3, "DD-r²SCAN": 4.4, "HISS": 6.8, "r²SCAN": 3.2}}, {"charge": -1, "net_spin_μB": 0, "structure_in_HSE06": "One H lies between the sites, with 1 As at 1.53 Å and 1 Cu at 1.77 Å. One Cu lies 0.54 Å from a 4-fold site of Ga, with 1 H at 1.77 Å and 3 As at 2.32 Å. Those two atoms are 1.77 Å apart.", "relaxation_energy_eV": {"HSE06": 0.09, "DD-r²SCAN": 0.08, "HISS": 0.12, "r²SCAN": 0.06}, "phonon_energy_meV": {"HSE06": 14, "DD-r²SCAN": 14, "HISS": 15, "r²SCAN": 14}, "Huang_Rhys_factor": {"HSE06": 6.2, "DD-r²SCAN": 5.1, "HISS": 7.8, "r²SCAN": 3.5}}], "electron_capture": {"reaction": "Cu_Ga–H_i(0) + e⁻ → Cu_Ga–H_i(-1)", "centre": "neutral", "energy_released_eV": {"HSE06": 1.16, "DD-r²SCAN": 1.09, "HISS": 1.49, "r²SCAN": 0.81}, "barrier_on_the_curves_eV": {"HSE06": 2.32, "DD-r²SCAN": 2.29, "HISS": "over 2.5", "r²SCAN": 1.54}, "Marcus's_barrier_eV": {"HSE06": "over 2.5", "DD-r²SCAN": "over 2.5", "HISS": "over 2.5", "r²SCAN": "over 2.5"}, "emitted_light_eV": {"HSE06": 1.07, "DD-r²SCAN": 1.01, "HISS": 1.37, "r²SCAN": 0.75}, "its_width_at_0_K_eV": {"HSE06": 0.1, "DD-r²SCAN": 0.09, "HISS": 0.11, "r²SCAN": 0.08}, "absorbed_light_that_frees_the_carrier_eV": {"DD-r²SCAN": 1.16, "r²SCAN": 0.86}, "doubts_on_the_cross_section": "In HSE06 the capture releases over three times its relaxation energy, where one vibration gives far too little, and other routes usually take over. The coupling along the line is very weak, as it is where symmetry forbids it, so other vibrations, or a band just past the edge, may carry the capture.", "direct_multiphonon_cross_section_at_300_K_cm²": {"HSE06": "under 1e-24", "DD-r²SCAN": "under 1e-24", "HISS": "under 1e-24", "r²SCAN": "under 1e-24"}, "in_HSE06": {"coupling_eV_per_u½Å": 0.0003, "coupling_taken_at": "Cu_Ga–H_i(0)", "Sommerfeld_factor_at_300_K": 1.0}}, "hole_capture": {"reaction": "Cu_Ga–H_i(-1) + h⁺ → Cu_Ga–H_i(0)", "centre": "attractive", "energy_released_eV": {"HSE06": 0.19, "DD-r²SCAN": 0.25, "HISS": 0.23, "r²SCAN": 0.15}, "barrier_rests_on_an_extended_curve_in": "HSE06, DD-r²SCAN, HISS and r²SCAN", "barrier_on_the_curves_eV": {"HSE06": 0.05, "DD-r²SCAN": 0.17, "HISS": 0.04, "r²SCAN": 0.06}, "Marcus's_barrier_eV": {"HSE06": 0.03, "DD-r²SCAN": 0.11, "HISS": 0.03, "r²SCAN": 0.04}, "emitted_light_eV": {"DD-r²SCAN": 0.19, "r²SCAN": 0.1}, "its_width_at_0_K_eV": {"DD-r²SCAN": 0.08, "r²SCAN": 0.07}, "absorbed_light_that_frees_the_carrier_eV": {"HSE06": 0.28, "DD-r²SCAN": 0.33, "HISS": 0.35, "r²SCAN": 0.21}, "doubts_on_the_cross_section": "A value over 7.3e-14 cm² passes what s-wave scattering allows at 300 K, so it only shows that the capture is very fast.", "direct_multiphonon_cross_section_at_300_K_cm²": {"HSE06": 1.5e-13, "DD-r²SCAN": 6.8e-15, "HISS": 1.6e-13, "r²SCAN": 8.7e-14}, "its_range_among_the_hybrids_in_decades": 1.4, "in_HSE06": {"coupling_eV_per_u½Å": 0.031, "coupling_taken_at": "Cu_Ga–H_i(0)", "Sommerfeld_factor_at_300_K": 4.5, "coefficient_at_300_K_cm³_per_s": 2.3e-06, "cross_section_cm²": {"150 K": 1.2e-13, "450 K": 1.5e-13}, "its_activation_energy_near_300_K_eV": 0.0}}, "agreement_between_methods": {"the_level_lies": {"in the gap's lower half": "HSE06, DD-r²SCAN, HISS and r²SCAN"}, "the_lower_barrier_on_the_curves_is": {"the hole's": "HSE06, DD-r²SCAN, HISS and r²SCAN"}, "the_electron's_capture_is": {"inverted": "HSE06, DD-r²SCAN, HISS and r²SCAN"}, "the_hole's_capture_is": {"inverted": "HSE06, DD-r²SCAN, HISS and r²SCAN"}, "range_of_λ_among_the_hybrids_as_percent_of_its_mean": 43}, "atoms_in_HSE06": {"orbital_that_takes_the_carrier": "By Löwdin's projections at x = 0.5 and one k-point, which can make like atoms differ, it has 14% on As4 (mostly p), 13% on As3 (mostly p) and 10% on Cu1 (mostly d), and 25% on the half of the atoms that is furthest from the defect.", "bonds_and_near_distances_that_change_most_Å_from_0_to_-1": ["Ga4–As3 2.458 → 2.414", "As4–Ga5 2.457 → 2.414", "H1–Cu1 1.800 → 1.769", "As4–Cu1 2.350 → 2.322", "As3–Cu1 2.345 → 2.322", "As5–Ga5 2.476 → 2.456"], "columns": "atom | place at x = 0, in Å from the defect's middle | move to x = 1, in Å | moments at x = 0 and 1, in μB | Bader charges likewise", "nearest_atoms": ["H1 | -0.50 -0.53 0.53 | 0.00 0.01 -0.02 | 0.00 0.00 | -0.23 -0.21", "Cu1 | 0.50 0.53 -0.53 | 0.04 -0.03 0.04 | 0.17 0.00 | 0.22 0.18", "As1 | -1.37 -1.41 1.41 | 0.00 0.01 -0.01 | 0.01 0.00 | -0.34 -0.36", "As2 | -1.21 1.63 -1.62 | 0.02 -0.03 0.03 | 0.03 0.00 | -0.76 -0.74", "As3 | 1.69 -1.20 -1.57 | -0.06 -0.02 -0.03 | 0.13 0.00 | -0.70 -0.74", "As4 | 1.69 1.58 1.20 | -0.05 0.03 0.02 | 0.14 0.00 | -0.69 -0.74", "Ga1 | -2.68 0.22 2.70 | 0.01 0.01 -0.01 | 0.00 0.00 | 0.81 0.81", "Ga2 | -2.67 -2.70 -0.22 | 0.01 0.00 -0.01 | 0.00 0.00 | 0.81 0.81", "Ga3 | 0.26 -2.70 2.71 | 0.00 0.01 -0.01 | 0.00 0.00 | 0.82 0.82", "Ga4 | 0.24 -2.59 -2.99 | 0.03 -0.03 -0.03 | 0.02 0.00 | 0.81 0.81", "Ga5 | 0.24 2.99 2.59 | 0.04 0.03 0.03 | 0.02 0.00 | 0.81 0.81", "As5 | 1.64 4.42 4.04 | 0.00 0.03 0.03 | 0.04 0.00 | -0.80 -0.82"]}, "curves_in_HSE06": {"columns": "x | Q in u½Å | the cell's energy in eV above its own minimum, of Cu_Ga–H_i(0) | of Cu_Ga–H_i(-1). Brackets mark a point that the curve leaves out, as one charge's electrons are changing their state there or before it, and a dash one that wasn't obtained.", "points": ["-6.06 | -11.38 | 2.580 | 3.721", "-4.42 | -8.29 | 1.391 | 2.247", "-2.92 | -5.49 | 0.606 | 1.199", "-1.51 | -2.83 | 0.157 | 0.496", "0.00 | 0.00 | 0.000 | 0.079", "0.25 | 0.47 | 0.004 | 0.045", "0.50 | 0.94 | 0.015 | 0.020", "0.75 | 1.41 | 0.033 | 0.005", "1.00 | 1.88 | (0.058) | 0.000", "2.32 | 4.36 | (0.288) | 0.140", "3.75 | 7.03 | (0.766) | 0.597", "5.22 | 9.79 | – | 1.392", "6.80 | 12.76 | – | 2.586"]}, "host_crystal": {"primitive_cell_Å": ["2.8340 -2.8341 0.0000", "-2.8340 0.0000 -2.8340", "2.8340 2.8341 0.0000"], "supercell_matrix": [[3, 6, 3], [3, 0, 3], [3, 0, -3]], "nearest_image_Å": 17, "means_over_directions_in_r²SCAN": {"optical_permittivity": 11.67, "static_permittivity": 13.6, "mean_longitudinal_optical_phonon_meV": 36}, "masses_of_one_band_and_valley_in_HSE06": {"electron": {"density_of_states": 0.061, "harmonic_mean": 0.061}, "hole": {"density_of_states": 0.58, "harmonic_mean": 0.13}}}, "notes_on_the_results": {"notes_with_values_in_HSE06_unless_they_name_another_method": ["In r²SCAN the carrier's orbital reaches across much of the cell, so its values may depend on the cell's size.", "In this host bonds that should be equal can come out slightly unequal. "]}, "run_times": ["HSE06 relaxation and search for lower electronic states in our DFT code, 3 runs (217 atoms): 48 to 59 s each on one H100.", "HSE06 in our DFT code: both charges' relaxations, the points of both curves, and the searches for lower electronic states (217 atoms): 463 s on one H100.", "HSE06 relaxation of the perfect supercell, and band edges in the primitive cell, in our DFT code (216 atoms): 14 s on one H200.", "HSE06 electron–phonon couplings with the band edges in our DFT code (217 atoms): 382 s on one H100.", "DD-r²SCAN in our DFT code: both charges' relaxations, the points of both curves, and the searches for lower electronic states (217 atoms): 515 s on one H100.", "DD-r²SCAN relaxation of the perfect supercell, and band edges in the primitive cell, in our DFT code (216 atoms): 17 s on one H100.", "HISS in our DFT code: both charges' relaxations, the points of both curves, and the searches for lower electronic states (217 atoms): 553 s on one H100.", "HISS relaxation of the perfect supercell, and band edges in the primitive cell, in our DFT code (216 atoms): 37 s on one H100.", "r²SCAN in our DFT code: both charges' relaxations, the points of both curves, and the searches for lower electronic states (217 atoms): 2,810 s on 32 vCPUs (Intel Xeon 6975P-C).", "r²SCAN relaxation of the perfect supercell, and band edges in the primitive cell, in our DFT code (216 atoms): 69 s on 32 vCPUs (AMD EPYC 9755)."]}